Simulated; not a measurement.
{"formula": "Ba2HoNbO6", "space_group": "Fm-3m", "property": "large polarons", "method": {"name": "r²SCAN, by Fröhlich's model and Feynman's solution of it, from the band masses, the Born charges and the vibrations at Γ", "program": "our DFT code", "known_error": "In our tests on six simple semiconductors and halides, the electrons' coupling lay within 20% of the value that follows from measurements in five (listed by Devreese, arXiv:cond-mat/0004497) and was half of it in CuCl (whose measured phonon we took from memory), and holes, edges of d or f bands and compounds of Pb, Bi or Po weren't tested; none of those tests used our PAW files with 4f in the core."}, "notes": ["With 4f held in the core, the band edges are those of the other electrons, and the real crystal may have a 4f level between them.", "Masses are in electron masses, at the polar phonons' energy from each band edge, and α is the Fröhlich coupling. The model leaves out short-range forces, which can trap a carrier whatever its α.", "The remaining notes are on the crystal's structure and ground state.", "Ho is calculated as trivalent, with its 4f electrons held in the core, so their moment and levels are left out. Its PAW file is pslibrary's, regenerated with an added f projector that was set by agreement with VASP.", "The gap in r²SCAN is usually too narrow, but the 4f levels that are left out, above all Pr's and Tb's, can really lie inside a wide gap, and make the real one narrower still."], "caution": "Some of these results are doubtful; see the notes after them.", "structure": {"cell": {"a": 8.439}, "sites": [["Ba", "8c", 0.25, 0.25, 0.25], ["Ho", "4a", 0, 0, 0], ["Nb", "4b", 0.5, 0.5, 0.5], ["O", "24e", 0.2635, 0, 0]], "relaxed_in": "r²SCAN", "starting_structure": "a calculated one from the Materials Project"}, "values": {"electron_frohlich_coupling": null, "electron_polaron_binding_meV": null, "electron_polaron_mass_m_e": null, "hole_frohlich_coupling": null, "hole_polaron_binding_meV": null, "hole_polaron_mass_m_e": null, "mean_longitudinal_polar_phonon_meV": null}, "ground_state": {"method": "r²SCAN", "program": "our DFT code", "energy_above_hull_meV_per_atom": 0, "magnetic_order_without_4f_moments": "none"}, "notes_on_the_results": {"notes": ["A vibration at Γ is imaginary, at 69i cm⁻¹, so the crystal would distort. That vibration's kinetic energy is 100% O.", "ε∞ is 4.45. What follows is for the undistorted crystal, and leaves out any vibration that stays imaginary with the long wave's own field. By the others, 1/ε∞ − 1/ε₀, as a mean over directions, is 0.206. The longitudinal polar modes that screen most lie between 31 and 87 meV. Of all this, only ε∞ counts as a value.", "Electrons, at Γ: the conductivity mass is 0.75, and α uses ⟨√m⟩² = 1.0, over 3 bands. Summed over the polar modes, α is 3.08, and with a mean phonon of 64 meV the length √(ħ/2mω) is 7.7 Å. The polaron is bound by 206 meV, and its mass is 1.6. With the band's anisotropy, the coupling is taken to add to the polaron's mass as α = 3.57 would in a round band. The bands' mixing, which is left out, would make the polaron heavier. By direction and band, the masses run from about 0.47 to 14 or more, so one mass stands for them only roughly. At 0.74 Å⁻¹ from this edge the band is still within 0.03 eV of it, where even the heaviest fitted mass would put it 0.15 eV away. So the band is flatter along that way than the model takes it to be, or has another valley there, and these carriers' values are rough. None of these numbers for the electrons counts as a value, since the crystal would distort.", "Holes, at Γ: the conductivity mass is 2.1, and α uses ⟨√m⟩² = 2.1, over 3 bands. Summed over the polar modes, α is 4.48, and with a mean phonon of 64 meV the length √(ħ/2mω) is 5.3 Å. The polaron is bound by 306 meV, and its mass is 7.2. The bands' mixing, which is left out, would make the polaron heavier. By direction and band, the masses run from about 1.0 to 16 or more, so one mass stands for them only roughly. So heavy a carrier, with so short a length, may really be a small polaron, which this model doesn't describe. None of these numbers for the holes counts as a value, since the crystal would distort."]}, "run_times": {"this_property": ["Our DFT code, r²SCAN DFPT Γ-point phonons, permittivity and Born charges with their ground state (10 atoms, 4×4×4 k-mesh, 4×4×4 k-mesh for the field's response in a reduced basis, 8×8×8 k-mesh for the sum of the electric susceptibility): 3.6 min on 4 vCPUs (Intel Xeon).", "Our DFT code, r²SCAN single point with band energies (10 atoms, 4×4×4 k-mesh, bands at 49 k-points): 12 s on 4 vCPUs (Intel Xeon).", "Together these used 15 vCPU-minutes."]}}